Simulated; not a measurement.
{"material": "amorphous Sc₀.₉Zr₀.₁O₁.₅₅ on Si", "family": "amorphous insulators on silicon, germanium and other cubic channels", "design": {"channel": "Si", "host": "Sc", "guest": "Zr", "share": 0.1, "nitrogen": 0}, "what": "one cell of amorphous Sc₀.₉Zr₀.₁O₁.₅₅", "formula": "Sc36Zr4O62", "method": "Quenched from the melt with the learned potential PET-MAD, which also gave the vibrations, and relaxed with its cell in r²SCAN (our DFT code). The gap with vibrations is from one snapshot, so its difference from the gap at rest is noisy. A gap is at Γ. It passes over one filled level for every 20 anions, and up to as many empty ones that are spread over fewer than ten atoms. Our DFT code is version 0.2.0, and VASP is version 6.6.1, in our patched build r10. PET-MAD gives forces in two ways, as the gradient of its energy and by a quicker direct prediction, which needn't agree with it. This cell was quenched with the gradient, and the glasses in the method's own check against measurements with the direct forces. The optical permittivity is from r²SCAN in VASP.", "check_against_measurements": {"summary": "This method failed its check, against internal photoemission from one group on 12 channels and photoemission from seven groups on silicon. Between channels, a change in the insulator's conduction edge over the channel's valence edge was 0.68 eV off (root mean square), where 0.5 was allowed and predicting no change gives 0.70. A change of insulator was 0.69 eV off for electrons, against 0.64, and 0.87 for holes, against 0.92. Without silica, both were about twice as far off as predicting no change. Against internal photoemission, the conduction edges of insulators other than silica lay 0.5 eV too low on silicon, on average, and 0.5 eV too high on germanium. Barriers for holes were 0.7 eV too high on average, and Al₂O₃'s and HfO₂'s on silicon 0.9 to 2.3 eV too high. Nine of the alloy channels weren't compared, SiGe among them. The channel's gap, which the barrier for electrons subtracts, is unchecked, as are the density, the permittivity and the bonds.", "properties": {}}, "caveats": ["By our own rule, a cell is partly crystallised if its cations' strongest Bragg peak is over half a perfect crystal's. Glassy ones have 0.15 to 0.4 of it, and some lie between.", "The hybrid's gaps of these glasses can miss those of real films by about 2 eV either way. Silica's is 9.9 eV against a measured 8.9 (Afanas'ev and Stesmans, 2000)."], "quench_ps": 14.1, "partly_crystallised": false, "density_g_cm3": 3.952, "optical_permittivity_zz": 4.298, "gap_ev": {"r2scan": 4.156, "hse06": 5.289, "dielectric_dependent_pbe0": 5.886, "dielectric_dependent_pbe0_with_vibrations": 5.821}, "cations": {"Sc": {"anions_around": 5.972, "median_bond_angstrom": 2.113}, "Zr": {"anions_around": 6.0, "median_bond_angstrom": 2.078}}, "largest_force_left_ev_angstrom": 0.031, "structure_from_learned_potential": {"lattice_angstrom": [[10.777, 0.0, 0.0], [0.0, 10.777, 0.0], [0.0, 0.0, 10.777]], "sites_fractional": [["Sc", 0.006, 0.5041, 0.1028], ["Sc", 0.6057, 0.8479, 0.0044], ["O", 0.6597, 0.1976, 0.0159], ["Sc", 0.2565, 0.3579, 0.1583], ["Sc", 0.276, 0.0766, 0.3151], ["O", 0.1959, 0.0048, 0.731], ["O", 0.6492, 0.9418, 0.1598], ["Sc", 0.0102, 0.9196, 0.3523], ["O", 0.7718, 0.7326, 0.9987], ["O", 0.4037, 0.963, 0.2528], ["Sc", 0.8981, 0.7808, 0.1394], ["O", 0.6134, 0.4939, 0.9064], ["O", 0.1434, 0.9637, 0.2293], ["Sc", 0.2662, 0.3971, 0.8558], ["Sc", 0.1932, 0.8739, 0.5895], ["Sc", 0.5978, 0.5735, 0.4863], ["Sc", 0.3456, 0.6265, 0.6102], ["Zr", 0.0584, 0.433, 0.6012], ["O", 0.3001, 0.7019, 0.2285], ["O", 0.0124, 0.8457, 0.528], ["Sc", 0.1663, 0.6316, 0.3568], ["O", 0.7845, 0.8639, 0.6475], ["O", 0.375, 0.4319, 0.2939], ["O", 0.4487, 0.4697, 0.5417], ["O", 0.7668, 0.6452, 0.4561], ["Zr", 0.8522, 0.4995, 0.3635], ["O", 0.5292, 0.663, 0.3332], ["O", 0.5689, 0.9448, 0.4589], ["Sc", 0.8426, 0.8141, 0.8466], ["O", 0.3522, 0.2439, 0.6165], ["Sc", 0.1396, 0.6861, 0.8501], ["Sc", 0.5165, 0.338, 0.0032], ["O", 0.6915, 0.2507, 0.7581], ["Sc", 0.5881, 0.8593, 0.6642], ["Sc", 0.7998, 0.2249, 0.1522], ["O", 0.0572, 0.6743, 0.029], ["O", 0.9131, 0.3521, 0.4783], ["O", 0.8514, 0.594, 0.1921], ["O", 0.263, 0.7616, 0.7178], ["Sc", 0.3182, 0.3641, 0.4638], ["Sc", 0.4429, 0.6288, 0.91], ["O", 0.1351, 0.2812, 0.7547], ["O", 0.8666, 0.4522, 0.9647], ["O", 0.8432, 0.8704, 0.3043], ["Sc", 0.0598, 0.9878, 0.859], ["O", 0.8348, 0.6466, 0.7474], ["O", 0.9178, 0.185, 0.9877], ["O", 0.5191, 0.7807, 0.8311], ["O", 0.6507, 0.1686, 0.262], ["O", 0.2151, 0.5195, 0.5208], ["Sc", 0.4631, 0.0947, 0.5355], ["O", 0.9031, 0.3571, 0.2303], ["Sc", 0.9967, 0.3243, 0.8781], ["Sc", 0.0579, 0.0798, 0.11], ["O", 0.1296, 0.4855, 0.2416], ["O", 0.9916, 0.5768, 0.4866], ["Sc", 0.5108, 0.0695, 0.1347], ["O", 0.3638, 0.4759, 0.0277], ["O", 0.6008, 0.4325, 0.1576], ["Sc", 0.5042, 0.347, 0.6855], ["O", 0.5086, 0.7197, 0.5726], ["O", 0.9045, 0.3755, 0.7173], ["O", 0.1125, 0.5196, 0.7716], ["O", 0.1534, 0.2096, 0.23], ["O", 0.2763, 0.7545, 0.4674], ["O", 0.1411, 0.2959, 0.4939], ["O", 0.4221, 0.2965, 0.8505], ["Sc", 0.7497, 0.2844, 0.5644], ["Sc", 0.4404, 0.5805, 0.1959], ["Sc", 0.8835, 0.7146, 0.5748], ["Zr", 0.7668, 0.4828, 0.7925], ["O", 0.2876, 0.0139, 0.4944], ["O", 0.6657, 0.4606, 0.6404], ["O", 0.916, 0.1041, 0.243], ["O", 0.7915, 0.1075, 0.4925], ["O", 0.3723, 0.5262, 0.7706], ["O", 0.9502, 0.9212, 0.0166], ["O", 0.9196, 0.0816, 0.7611], ["O", 0.687, 0.4169, 0.3963], ["O", 0.4647, 0.9894, 0.6966], ["Sc", 0.0054, 0.2296, 0.363], ["Sc", 0.1925, 0.804, 0.1181], ["Sc", 0.901, 0.0069, 0.5926], ["Sc", 0.7098, 0.9981, 0.3363], ["O", 0.5442, 0.6745, 0.0674], ["O", 0.1851, 0.0049, 0.9891], ["O", 0.7085, 0.9492, 0.8684], ["O", 0.4655, 0.9747, 0.9845], ["O", 0.3976, 0.2048, 0.3775], ["O", 0.2901, 0.7513, 0.9563], ["Sc", 0.3607, 0.9162, 0.8459], ["Sc", 0.1908, 0.1567, 0.6197], ["O", 0.0549, 0.7518, 0.2625], ["O", 0.0215, 0.8188, 0.7887], ["Sc", 0.7038, 0.5616, 0.0672], ["Zr", 0.7598, 0.1261, 0.8727], ["Sc", 0.4376, 0.8169, 0.3797], ["Sc", 0.5435, 0.3136, 0.3088], ["O", 0.1284, 0.376, 0.0032], ["O", 0.0454, 0.0758, 0.4786], ["O", 0.417, 0.2386, 0.1294], ["O", 0.5763, 0.2422, 0.5366]]}, "structure_after_r2scan": {"lattice_angstrom": [[10.774, 0.096, 0.17], [0.096, 10.675, 0.25], [0.17, 0.25, 10.878]], "sites_fractional": [["Sc", 0.0017, 0.5149, 0.1023], ["Sc", 0.6211, 0.8451, 0.9907], ["O", 0.6715, 0.1967, 0.0197], ["Sc", 0.248, 0.3755, 0.1669], ["Sc", 0.3074, 0.0821, 0.3022], ["O", 0.1837, 0.9955, 0.7316], ["O", 0.6984, 0.9265, 0.1439], ["Sc", 0.0194, 0.9309, 0.3464], ["O", 0.7855, 0.7345, 0.9913], ["O", 0.4449, 0.9659, 0.2555], ["Sc", 0.8622, 0.8097, 0.1514], ["O", 0.6145, 0.4909, 0.9042], ["O", 0.171, 0.9696, 0.2303], ["Sc", 0.27, 0.3965, 0.8712], ["Sc", 0.1917, 0.8807, 0.5771], ["Sc", 0.5787, 0.5653, 0.4785], ["Sc", 0.3281, 0.6207, 0.6029], ["Zr", 0.0345, 0.4601, 0.5915], ["O", 0.28, 0.6945, 0.2062], ["O", 0.0155, 0.8458, 0.5258], ["Sc", 0.1559, 0.64, 0.3478], ["O", 0.7767, 0.8648, 0.6331], ["O", 0.3695, 0.4342, 0.2948], ["O", 0.4329, 0.4592, 0.5447], ["O", 0.7426, 0.6363, 0.434], ["Zr", 0.8349, 0.4937, 0.3521], ["O", 0.5095, 0.667, 0.3318], ["O", 0.5695, 0.9484, 0.478], ["Sc", 0.8204, 0.7836, 0.8096], ["O", 0.3348, 0.2372, 0.6284], ["Sc", 0.1351, 0.6816, 0.8419], ["Sc", 0.5208, 0.3388, 0.0065], ["O", 0.6982, 0.2668, 0.7668], ["Sc", 0.5791, 0.851, 0.6559], ["Sc", 0.8127, 0.2123, 0.153], ["O", 0.0776, 0.6653, 0.022], ["O", 0.9035, 0.3597, 0.477], ["O", 0.8435, 0.6012, 0.1873], ["O", 0.2322, 0.7451, 0.696], ["Sc", 0.3045, 0.3598, 0.4694], ["Sc", 0.4551, 0.6333, 0.8978], ["O", 0.1509, 0.2557, 0.8111], ["O", 0.8629, 0.4621, 0.9597], ["O", 0.8401, 0.8705, 0.3566], ["Sc", 0.0448, 0.9856, 0.8716], ["O", 0.8453, 0.627, 0.7025], ["O", 0.9288, 0.1784, 0.9866], ["O", 0.5891, 0.7529, 0.8209], ["O", 0.6605, 0.1605, 0.2635], ["O", 0.2, 0.5233, 0.5134], ["Sc", 0.4461, 0.0914, 0.5534], ["O", 0.8952, 0.3514, 0.2281], ["Sc", 0.0042, 0.342, 0.8836], ["Sc", 0.083, 0.0903, 0.1145], ["O", 0.1143, 0.4852, 0.2478], ["O", 0.9756, 0.588, 0.4584], ["Sc", 0.5471, 0.0636, 0.129], ["O", 0.3666, 0.4721, 0.0276], ["O", 0.5989, 0.4352, 0.1539], ["Sc", 0.4947, 0.3419, 0.6904], ["O", 0.4936, 0.7161, 0.569], ["O", 0.9118, 0.3669, 0.7204], ["O", 0.1065, 0.5057, 0.7739], ["O", 0.1653, 0.2172, 0.244], ["O", 0.268, 0.7513, 0.4539], ["O", 0.1226, 0.3036, 0.519], ["O", 0.4256, 0.2913, 0.8612], ["Sc", 0.7392, 0.2846, 0.5614], ["Sc", 0.4355, 0.5914, 0.1917], ["Sc", 0.8616, 0.7343, 0.5198], ["Zr", 0.761, 0.4722, 0.7794], ["O", 0.3107, 0.9899, 0.4717], ["O", 0.6541, 0.4595, 0.6344], ["O", 0.9377, 0.0985, 0.2512], ["O", 0.8009, 0.1142, 0.4926], ["O", 0.3696, 0.5302, 0.7738], ["O", 0.9871, 0.9247, 0.0599], ["O", 0.9338, 0.0921, 0.7509], ["O", 0.6706, 0.4016, 0.3976], ["O", 0.4493, 0.9722, 0.7087], ["Sc", 0.0103, 0.232, 0.3732], ["Sc", 0.1706, 0.8086, 0.1045], ["Sc", 0.9097, 0.005, 0.5949], ["Sc", 0.7115, 0.0069, 0.3692], ["O", 0.5456, 0.6769, 0.0576], ["O", 0.1954, 0.0094, 0.9802], ["O", 0.7365, 0.9564, 0.865], ["O", 0.4828, 0.9745, 0.9844], ["O", 0.403, 0.2094, 0.3949], ["O", 0.3004, 0.7662, 0.9288], ["Sc", 0.3425, 0.9479, 0.869], ["Sc", 0.1645, 0.1707, 0.6575], ["O", 0.0406, 0.7649, 0.2556], ["O", 0.0006, 0.8197, 0.8117], ["Sc", 0.7093, 0.5608, 0.0551], ["Zr", 0.7754, 0.1338, 0.872], ["Sc", 0.4351, 0.828, 0.3952], ["Sc", 0.5356, 0.3101, 0.2944], ["O", 0.1255, 0.3834, 0.0182], ["O", 0.0564, 0.0743, 0.4826], ["O", 0.4334, 0.2261, 0.1454], ["O", 0.5734, 0.2193, 0.5738]]}, "run_times": ["r²SCAN and HSE06 on the channel's crystal in our DFT code (8 atoms): 26 s on 16 vCPUs (Intel Xeon).", "melt and quench of the insulator on the channel with PET-MAD, 10 runs (224 atoms): 572 to 1,196 s each on 16 vCPUs (AMD EPYC, Intel Xeon).", "r²SCAN relaxation of the stack in our DFT code, 10 runs (224 atoms): 102 to 228 s each on 16 vCPUs (AMD EPYC, Intel Xeon).", "melt, quench and vibrations of the glass with PET-MAD, on its energy's gradient, 6 runs (102 atoms): 2,835 to 3,327 s each on 4 vCPUs (AMD EPYC).", "r²SCAN relaxation of the glass in our DFT code, 6 runs (102 atoms): 79 to 308 s each on 16 vCPUs (AMD EPYC, Intel Xeon).", "levels of the glass in our DFT code, once with HSE06 and twice with dielectric-dependent PBE0, 6 runs (102 atoms): 194 to 347 s each on 16 vCPUs (AMD EPYC, Intel Xeon)."]}